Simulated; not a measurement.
{"step": "H2* + Cl* → HCl* + H*", "face": "Mo₅Si₃(110)", "about": "Part of a network of reactions for the thermal atomic layer deposition of Mo5Si3 on itself. The slab was cut from the crystal at rev-vdW-DF2's lattice (a = 9.661, c = 4.905 Å), and is 6.8 Å thick, with its lowest 39% of atoms held and Si outermost. In rev-vdW-DF2 it had the lowest surface energy of 18 endings of 3 low-index faces that aren't polar, each in its smallest cell, at chemical potentials midway between those of the film's equilibria with its two neighbouring solids. In rev-vdW-DF2's tests of this slab with Cl, CO and an adatom, a finer k-mesh than the energies' moved an energy of adsorption by up to 0.01 eV (0.7%), a wider cell (where the site was the same) by 0.010 eV (0.5%), and more held layers by 0.11 eV (5.8%), where the percentages are of those energies' mean size.", "method": "Plane-wave PAW DFT in our DFT code. rev-vdW-DF2 made the structures and vibrations, from starts that learned potentials proposed, and r²SCAN+rVV10, optB88-vdW and RPBE are single points on those structures. optB88-vdW is close kin to rev-vdW-DF2, so their agreement shows little, and RPBE has no dispersion, so it binds large fragments too weakly. A star marks what is adsorbed. Each fragment is alone in its cell on a clean face, where a film that grows is crowded and rough. Energies are electronic, with no zero-point energy unless they say so. The slab is Mo30Si24, with its lowest 21 atoms held, in a cell of 1.01 nm² by 25 Å, with a dipole correction. Its k-mesh is 2×2 shifted for structures and 3×3 for energies, which are extrapolated from a Gaussian smearing of 0.2 eV. Each energy had a search for lower electronic states. rev-vdW-DF2's also tested for a magnet, and the other methods have spin only where it found one. Wavenumbers are with the slab held still, so by the reduced mass the stretch of a bond to one of its atoms is too low, by up to about half where that atom is much the lighter. Reactants and products are each at their lowest found, and apart, from runs that aren't among those timed here. For a metal complex that any cycle doses, a whole silane, H2, O2, O3 and N2O, that is only among the forms in which it lands from the gas. Atoms count as bonded within 1.22 times the sum of their covalent radii plus 0.1 Å, and hollows of different stacking aren't told apart.", "search": "The learned potential PET-MAD began 18 scans and 40 guesses with the bonds half made, and refined the lowest, which it also tried at 24 other places. Another learned potential climbed from 32 copies of the lowest tops. DFT tried 4 of the lowest paths, and a lower one may exist. Moves between sites and conformers are taken to be faster than the step. One calculator jumped between all these structures, which is the likely cause of any warning on its trajectory's energy.", "known_errors": ["Against 15 barriers of small molecules on Ru, Rh, Ir and NiAl, derived from measurements (three are those of functionals that match molecular beams, one of them RPBE), the mean absolute error was 0.41 eV (46% of the mean size) in rev-vdW-DF2, 0.50 (55%) in r²SCAN+rVV10, 0.35 (39%) in optB88-vdW and 0.16 (18%) in RPBE. On average rev-vdW-DF2 put the 7 from the gas 0.56 eV (77%) too low, the 5 splittings on the surface 0.29 eV (31%) too low and the 3 recombinations 0.28 eV (22%) too high. In rev-vdW-DF2, 29 differences between them of over 0.2 eV (0.87 on average) were 58% off, and 86% had the right sign. So rev-vdW-DF2 missed our pass mark (0.2 eV and 25%, with differences under 50% off and 85% right in sign). RPBE met it. Trends between faces are barely tested. No measured case had a halogen, a precursor or a large ligand, or was on Mo or a silicide.", "A random 162 steps were searched again on PET-MAD alone, about three times as hard and from another seed. In rev-vdW-DF2 its top was over 0.1 eV lower (about 14% of a typical barrier) in 24, and that much higher in 11. Only 10 of the lower ones were converged saddles that lead to the products, and those were at most 0.5 eV lower.", "As a test of the program alone, VASP made r²SCAN+rVV10 single points on the same structures for 1099 steps of smaller fragments without spin. Its barriers differed from our DFT code's by a mean 0.004 eV (0.6% of their mean size), and by at most 0.03."], "outcome": "The top is a saddle that was converged on DFT's forces, with a negative curvature along its mode. DFT relaxations from its two sides gave the structures before and after it. Those could stop at 0.05 eV/Å, so either may be a shelf and no true minimum.", "top_above_the_reactants_eV": {"rev-vdW-DF2": 1.37, "r²SCAN+rVV10": 1.34, "optB88-vdW": 1.45, "RPBE": 1.43, "range": "0.11 eV, 8% of their mean size (0.11 eV without RPBE)"}, "reaction_energy_eV": {"rev-vdW-DF2": 0.9, "r²SCAN+rVV10": 0.88, "optB88-vdW": 0.95, "RPBE": 0.73, "range": "0.22 eV, 25% of their mean size (0.07 eV without RPBE)", "signs": "agree"}, "rates": {"about": "By transition-state theory, at kT/h over the highest in free energy of the top and the two sides, with no tunnelling, diffusion or count of equivalent paths. Where two fragments meet, a constant is per site, and is to be multiplied by both coverages. The adsorbate's atoms vibrate harmonically on a rigid slab, with imaginary modes and those under 50 cm⁻¹ raised to that, which understates the entropy of what is loosely bound.", "°C": [200, 300, 400], "forward": {"rev-vdW-DF2_zero_point_change_to_the_top_eV": 0.0, "rev-vdW-DF2_prefactor_over_the_top_at_300_°C_per_s": "1.5e+10", "log10_rate_constant_per_s": {"rev-vdW-DF2": [-4.2, -1.9, -0.2], "r²SCAN+rVV10": [-4.0, -1.7, 0.0], "optB88-vdW": [-5.1, -2.6, -0.8], "RPBE": [-4.9, -2.4, -0.6], "range": [1.1, 0.9, 0.8], "range_without_RPBE": [1.1, 0.9, 0.8]}}, "backward": {"rev-vdW-DF2_zero_point_change_to_the_top_eV": -0.05, "rev-vdW-DF2_prefactor_over_the_top_at_300_°C_per_s": "3.0e+11", "log10_rate_constant_per_s": {"rev-vdW-DF2": [6.9, 7.7, 8.3], "r²SCAN+rVV10": [7.1, 7.8, 8.3], "optB88-vdW": [6.6, 7.4, 8.0], "RPBE": [4.6, 5.8, 6.6], "range": [2.5, 2.0, 1.7], "range_without_RPBE": [0.5, 0.4, 0.3]}}}, "in_rev-vdW-DF2": {"apart": {"H2*": "no bond to the slab", "Cl*": "Cl to 2 Mo", "HCl*": "no bond to the slab", "H*": "H to 2 Mo"}, "along_the_path": {"before": {"eV_against_the_top_on_the_structures_mesh": -1.35, "parting_H1–H2_Å": 0.75, "forming_H1–Cl3_Å": 3.27, "bonded": "Cl to 2 Mo"}, "top": {"eV_against_the_top_on_the_structures_mesh": 0.0, "parting_H1–H2_Å": 1.12, "forming_H1–Cl3_Å": 1.49, "bonded": "H to 1 Si; Cl to 1 Mo"}, "after": {"eV_against_the_top_on_the_structures_mesh": -0.03, "parting_H1–H2_Å": 1.59, "forming_H1–Cl3_Å": 1.34, "bonded": "H to 1 Si; Cl to 1 Mo"}}, "at_the_top": {"bonds_to_the_slab_Å": {"H2–Si(s)": [1.63], "Cl3–Mo(s)": [2.55]}, "own_bonds_Å": {"H1–Cl3": 1.49}, "bader_charge_e": -0.64, "bader_charges_e": {"H1": 0.28, "H2": -0.49, "Cl3": -0.43}, "work_function_eV": {"clean": 4.92, "with_it": 4.76}, "d_band_centre_of_the_bonded_atoms_when_clean_eV": -0.32, "largest_move_of_a_slab_atom_Å": 0.13, "wavenumbers_cm-1": "627i 83 146 214 448 805 874 1134 1605", "structure_Å": "H1 0.00 0.00 1.84; H2 0.98 0.50 1.62; Cl3 -1.36 -0.54 1.59; Si(s) 1.25 0.75 0.04; Mo(s) -1.15 0.04 -0.89"}}, "run_times": ["a search for a fragment's poses with the learned potential PET-MAD (56 atoms): 132 s on 16 vCPUs (Intel Xeon).", "a search for a step's saddles with the learned potential PET-MAD (57 atoms): 1,116 s on 16 vCPUs (AMD EPYC).", "rev-vdW-DF2 search for a saddle and its ends in our DFT code, with the learned potential PET-MAD choosing the steps, 2 runs (57 atoms): 774 to 877 s each on 16 vCPUs (Intel Xeon).", "rev-vdW-DF2 relaxation of a slab in our DFT code (54 atoms): 20 s on 16 vCPUs (AMD EPYC).", "rev-vdW-DF2 single point on a slab in our DFT code, with a search for lower electronic states, 3 runs (54 to 57 atoms): 17 to 493 s each on 16 vCPUs (AMD EPYC, Intel Xeon).", "r²SCAN+rVV10 single point on a slab in our DFT code, with a search for lower electronic states, 2 runs (54 to 57 atoms): 51 to 77 s each on 16 vCPUs (AMD EPYC).", "optB88-vdW single point on a slab in our DFT code, with a search for lower electronic states, 2 runs (54 to 57 atoms): 27 to 41 s each on 16 vCPUs (AMD EPYC, Intel Xeon).", "RPBE single point on a slab in our DFT code, with a search for lower electronic states, 2 runs (54 to 57 atoms): 32 to 41 s each on 16 vCPUs (Intel Xeon).", "searches for saddles and their ends with a learned potential, and not DFT (57 atoms): 22 s on one shared H100.", "rev-vdW-DF2 force constants of an adsorbate by finite differences in our DFT code (57 atoms): 492 s on 16 vCPUs (Intel Xeon)."]}